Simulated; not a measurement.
{"formula": "BaAg2VS4", "space_group": "I222", "property": "magnetic ground state among collinear orders", "method": {"name": "r²SCAN", "program": "dft", "known_error": "On metals of V to Ni other than oxides and halides in our tests, it told rightly whether a magnet has a net moment or is an antiferromagnet in 82 of 96, made strong magnets' net moments 14% too large on average, and gave moments to 13 of 22 that have no magnetic order. Its competing phases and elements may have used one too. Put on one zero, their energies agreed within 0.13 meV per atom in nine of ten, but about one magnetic run in fifty ended in another state."}, "notes": ["The moments are spins alone, and a site's is that within a sphere whose radius is about 0.4 of its atom's shortest bond.", "The polarisation is averaged over about 0.1 eV.", "Moments that are too large can reverse the polarisation's sign, as they do in iron.", "In our tests r²SCAN made most magnetic metals' net moments too large, a few by over half. A weak moment can be several times too large, and even a large one may not be real.", "Without a U, r²SCAN can turn an insulating sulfide or selenide with moments into a metal, as r²SCAN did GaV₄S₈ in our tests, though most such metals had no gap in HSE06 either."], "caution": "Some of these results are doubtful; see the notes after them.", "structure": {"cell": {"a": 6.6, "b": 7.079, "c": 8.091}, "sites": [["Ag", "4i", 0, 0, 0.3161], ["Ba", "2b", 0.5, 0, 0], ["V", "2d", 0, 0.5, 0], ["S", "8k", 0.1855, 0.3121, 0.8397]], "relaxed_in": "r²SCAN", "starting_structure": "a calculated one from the Alexandria database"}, "values": {"magnetic_order": "ferromagnetic", "kind_of_order_is_decided_in_this_method": false, "net_moment_μB_per_formula_unit": 1.0, "magnetisation_T": 0.062, "site_moments_μB": {"V": 0.96, "S": -0.03}, "spin_polarisation_at_fermi_level_percent": 93, "list_of_orders": [{"order": "parallel spins", "energy_meV_per_magnetic_atom": 0}, {"order": "spins opposed in all of the V–V pairs at 6.31 Å, none at 6.60 Å and none at 7.08 Å", "energy_meV_per_magnetic_atom": 2.1}, {"order": "spins opposed in half of the V–V pairs at 6.31 Å, all at 6.60 Å and all at 7.08 Å", "energy_meV_per_magnetic_atom": 2.9}, {"order": "spins opposed in half of the V–V pairs at 6.31 Å, all at 6.60 Å and none at 7.08 Å", "energy_meV_per_magnetic_atom": 4.5}]}, "ground_state": {"method": "r²SCAN", "program": "dft", "energy_above_hull_meV_per_atom": 26}, "notes_on_the_results": {"notes": ["By their coarse meshes of k-points, the list's energies can be several meV off.", "The magnetic order is undecided, since the lowest states are too close to rank with confidence. One of them has opposed spins and no net moment, and the values are for another.", "This is the lowest state found from six collinear starts. The list's distances and energies, per V, are from rougher runs with fewer k-points, on the structure relaxed from parallel spins. With the full k-points, and relaxed only where that promised a gain, the best other state lies 2.1 meV per V higher. The list leaves out further states, from +5.7 up.", "It isn't a half-metal: the minority spin has a gap of 0.67 eV, but the Fermi level lies 0.09 eV below it."]}}